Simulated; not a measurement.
{"formula": "CaPtO3", "space_group": "P6_322", "property": "relaxed structure and formation energy", "method": {"name": "r²SCAN", "program": "our DFT code", "known_error": "On oxides and halides in our tests, it missed measured formation enthalpies by 0.07 eV per atom and volumes by 1% on average. Its competing phases and elements may have used any of our builds. Put on one zero, their energies agreed within 0.13 meV per atom in nine of ten, but about one magnetic run in fifty ended in another state."}, "notes": ["A learned potential took the relaxation's first steps, and DFT finished it. No distortion of lower symmetry was looked for, except any that an order of spins or orbitals brings, so the crystal may be unstable against one.", "The values with spin–orbit coupling rest on a further run, with no atom moved. All the others leave it out. In our tests on six compounds, our DFT code and VASP differed by 0.01 eV per atom on average in the coupling's effect on the formation energy.", "The hull is built from a list of measured and predicted phases of these elements, in the same method. Most of those were relaxed by a learned potential and then loosely by DFT, which in a few left the potential's cell as it was.", "In our tests the cohesive energies of 22 transition metals missed by 0.4 eV per atom on average, and a compound carries its elements' errors in proportion.", "The formation energy is relative to fcc Ca, fcc Pt and O₂ molecules.", "In our tests on compounds of Rh, Ir, Pd, Pt or Au with oxygen or a halogen, the gap in r²SCAN was typically 30 to 50% narrower than HSE06's, which may itself be too wide.", "With spin–orbit coupling a gap in r²SCAN is usually too narrow, so it needn't be nearer the real one than the gap without."], "values": {"formation_energy_eV_per_atom": -1.711, "energy_above_hull_meV_per_atom": 82, "cohesive_energy_eV_per_atom": 4.97, "band_gap_eV": 2.4, "gap_is_direct": false, "least_direct_gap_eV": 2.67, "density_g_per_cm3": 6.84, "volume_Å3_per_atom": 13.75, "magnetic_order": "none", "formation_energy_with_spin_orbit_eV_per_atom": -1.727, "band_gap_with_spin_orbit_eV": 2.18, "least_direct_gap_with_spin_orbit_eV": 2.41, "dimensions_of_bonding": 3, "is_polar": false, "nearest_neighbours_Å": {"Pt–O": 2.03, "Ca–O": 2.39}, "neighbours": {"Ca": "6 O at 2.39 Å [CaO₆ octahedron, angles 82 to 99°]", "Pt": "6 O at 2.03 Å [PtO₆ octahedron, angles 79 to 101°]", "O": "2 Pt at 2.03 Å (85° apart) and 2 Ca at 2.39 Å"}, "shortest_distances_of_other_pairs_Å": {"Pt–Pt": 2.75, "Ca–Pt": 3.1}, "lowest_mixture_of_other_formulas": [{"formula": "Ca2Pt3O8", "space_group": "R-3m", "share_of_atoms": 0.65, "formation_energy_eV_per_atom": -1.543, "structure_is_from": "the Materials Project"}, {"formula": "Ca2PtO4", "space_group": "Pbam", "share_of_atoms": 0.35, "formation_energy_eV_per_atom": -2.213, "structure_is_from": "OQMD"}], "energy_above_that_mixture_meV_per_atom": 66}, "measured": ["Measured on CaPtO3 (Cmcm): volume 11.40 Å³/atom (diffraction)."], "structure": {"cell": {"a": 5.369, "c": 5.508}, "sites": [["Ca", "2c", "1/3", "2/3", 0.25], ["Pt", "2b", 0, 0, 0.25], ["O", "6g", 0.722, 0, 0]], "relaxed_in": "r²SCAN", "before_relaxation": {"source": "a calculated one from the Alexandria database", "space_group": "P6_322", "cell": {"a": 5.432, "c": 5.578}, "sites": [["Ca", "2c", "1/3", "2/3", 0.25], ["Pt", "2b", 0, 0, 0.25], ["O", "6g", 0.7215, 0, 0]]}}, "notes_on_the_results": {"notes": ["Through its 6 O, Ca shares edges with 3 Pt, and corners with 6 Ca (Ca–O–Ca 120°) and 6 Pt. Through its 6 O, Pt shares faces with 2 Pt, edges with 3 Ca, and corners with 6 Ca.", "The crystal lies 82 meV per atom above another structure of this formula, a measured one (COD 9010961) in space group Cmcm. That structure has a formation energy of −1.793 eV per atom and 11.4 Å³ per atom, and is listed with 10 atoms in its primitive cell. On its own mesh of k-points, that structure's gap is 1.7 eV in r²SCAN.", "No moments survive from a start with parallel spins.", "The band gap is indirect, from M to a point near k = (0.5, 0, 0.46). The least direct gap lies at a point near k = (0.38, 0.21, 0.12). Here k is in the reciprocal axes of the conventional cell."]}, "run_times": {"relaxation_and_ground_state": ["The learned potential PET-MAD, first guess at the structure, which DFT may not use (10 atoms): 9 s on 4 vCPUs (Intel Xeon).", "Our DFT code, r²SCAN single point, 3 runs (10 atoms): from 6 s (4×4×4 k-mesh) to 11 s (5×5×5 k-mesh, spin-polarised) on 4 vCPUs (AMD EPYC), summing to 27 s.", "Our DFT code, r²SCAN relaxation (10 atoms, 5×5×5 k-mesh, 6 steps): 11 s on 4 vCPUs (AMD EPYC).", "Our DFT code, r²SCAN single point with band energies, 3 runs (10 atoms, 100 k-points): from 7 s (bands at 9 k-points) to 14 s (bands at 60 k-points) on 4 vCPUs (AMD EPYC), summing to 31 s.", "Our DFT code, r²SCAN+SOC single point with band energies (10 atoms, 4×4×4 k-mesh, bands at 12 k-points): 19 s on 4 vCPUs (AMD EPYC).", "Our DFT code, r²SCAN+SOC single point with band energies (10 atoms, 4×4×4 k-mesh, with a search for the band edges over many further k-points): 7 s on 16 vCPUs (AMD EPYC).", "Together these used 8.3 vCPU-minutes."]}}